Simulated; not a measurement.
{"material": "TiGa₃ on AlGaN₂(0001)", "family": "contacts to nitride semiconductors", "design": {"semiconductor": "AlGaN2", "face": "(0001)", "contact": "TiGa3"}, "name": "TiGa₃ on AlGaN₂(0001)", "semiconductor": "AlGaN2", "semiconductor_face": "(0001)", "contact": "TiGa3", "contact_structure": "relaxed from COD 1533859", "contact_space_group": "I4/mmm", "spin": "none, so any magnetic order is left out", "terminating_element": null, "segregated_element": null, "method": "Periodic cells of alternating semiconductor and contact, each with two interfaces and its own orientation of the contact, which takes the strain. The learned potential PET-MAD chose each cell's endings and arrangement. Our DFT code then relaxed all but the semiconductor's middle in r²SCAN (PAW, 480 eV). A barrier joins r²SCAN's Fermi level to the bulk's HSE06 band edges through the electrostatic potential in that middle, with spin–orbit coupling in the valence edge. It is the named face's, and the interface energy is the mean of that face's and the opposite one's. The interface energy is against the bulk semiconductor and the strained contact, whose strain energy is the learned potential's, at the chemical potentials given, which are in the middle of any range that is left free, and against the pure element for any added atoms. That with no reservoir has each cell at the potentials that favour it least, of those that the two crystals allow with the difference between the two mixed elements held as given. A relaxation has settled once its forces are under 0.12 eV/Å and the next step promises under 0.03 eV, or once they are under 0.35 eV/Å and two steps have gained under 0.03 eV.", "check_against_measurements": {"summary": "This method failed its comparison with measurements on such contacts. Against published electron barriers of 13 contacts on GaN and AlN, it was 1.16 eV off (root mean square), though studies of n-type and p-type layers differ by more than that among themselves. Within one study, the difference between two contacts was 1.00 eV off, which is worse than the 0.42 eV of predicting none. AlGaN₂, BN, most compounds and interface energies are unchecked. That comparison came before the search was made to favour stoichiometric faces, and a rerun of most of its cases was still worse than predicting none. The calculated gaps of GaN and AlN are 3.15 and 5.61 eV, against a measured 3.43 (Liu et al., MRS Proceedings) and 6.02 (Physical Review B 82, 075208, 2010). So these values are this method's, and aren't known to be a real contact's.", "properties": {}}, "notes": ["with one cell, the barrier is that of the arrangement found, and another search could give a different one", "across this face the ordered alloy is a stack of pure planes, and each face is tried with only three of its four endings, so which parent compound's layer the contact meets, and a surplus of up to a plane, needn't be a preference", "on this polar face the barrier is rough, as the potential's slope in the semiconductor's middle is followed in a straight line to the face", "every interface is clean and at 0 K; the search lets the outer 3 to 4 Å of each crystal mix, which for a reactive metal can take up most or all of the contact, as that may be only 11 Å thick", "the search is short and can miss the lowest arrangement, and the barriers have no image lowering or band bending", "the k-mesh is shifted to leave out the zone's centre, so states at a band's very edge aren't sampled; a negative barrier means that the Fermi level lies in the band, and its size is rough", "VASP supplied the band edges' small steps from the k-mesh to the true extrema, and the spin–orbit shift", "the two mixed elements' chemical potentials differ as the energies of formation of AlN and GaN do, or as nearly as the contact allows", "in choosing the cells, any more or less N than a stoichiometric face has was priced at whichever end of the semiconductor's range of chemical potentials favours it least", "AlGaN₂ is an ordered crystal, which stands for the alloy with equal parts", "the search could add or remove outer atoms, so the element that meets the contact needn't be the one that usually ends this face"], "electron_barrier_eV": 0.79, "hole_barrier_eV": 3.39, "hse06_band_gap_eV": 4.18, "interface_energy_J_per_m2": 0.98, "interface_energy_with_no_reservoir_J_per_m2": 1.83, "values_are": "means over the cells", "cells_without_a_result": 0, "barrier_standard_error_eV": 0.27, "barrier_standard_error_is": "from the 0.27 eV by which such a contact's cells usually scatter", "chemical_potentials_against_the_elements_eV": {"Al": -2.22, "Ga": -0.27, "N": -1.02, "Ti": -0.8}, "cells": [{"contact_face": "(001)", "contact_strains_percent": [2.4, -1.4], "area_angstrom2": 42.8, "formula": "Al20Ga49N44Ti14", "electron_barrier_eV": 0.79, "hole_barrier_eV": 3.39, "interface_energy_J_per_m2": 0.98, "rough_electron_barrier_at_the_opposite_face_eV": 1.28, "k_mesh": [6, 4, 1], "largest_force_eV_per_angstrom": 0.083, "relaxation_settled": true, "thickest_mixed_layer_angstrom": 0.0, "contact_atoms": 43, "contact_atoms_over_3.6_angstrom_from_the_semiconductors": 31, "structure_from_the_learned_potential": {"lattice_angstrom": [[0.0, 5.448, 0.0], [-7.864, -2.724, 0.0], [3.142, 0.821, 37.607]], "species": ["Ga", "Ga", "Ga", "Ga", "Ga", "Ga", "Ti", "Ti", "Ti", "Ga", "Ga", "N", "N", "N", "N", "N", "Ga", "Ga", "Ga", "Ga", "Ga", "N", "N", "N", "N", "N", "Al", "Al", "Al", "Al", "Al", "N", "N", "N", "N", "N", "Ga", "Ga", "Ga", "Ga", "Ga", "N", "N", "N", "N", "N", "Al", "Al", "Al", "Al", "Al", "N", "N", "N", "N", "N", "Ga", "Ga", "Ga", "Ga", "Ga", "N", "N", "N", "N", "N", "Al", "Al", "Al", "Al", "Al", "N", "N", "N", "N", "N", "Ga", "Ga", "Ga", "Ga", "Ga", "N", "N", "N", "Al", "Al", "Al", "Al", "Al", "N", "N", "N", "N", "N", "N", "Ti", "Ti", "Ti", "Ti", "Ti", "Ga", "Ga", "Ga", "Ga", "Ga", "Ga", "Ga", "Ga", "Ga", "Ti", "Ti", "Ti", "Ga", "Ga", "Ga", "Ga", "Ga", "Ga", "Ga", "Ga", "Ga", "Ti", "Ti", "Ti", "Ga", "Ga", "Ga"], "cartesian_positions_angstrom": [[-7.077, 1.37, -14.73], [-7.082, -1.351, -14.728], [-4.511, -1.342, -14.57], [-1.788, 4.106, -14.567], [-1.79, 1.346, -14.554], [-4.506, 1.346, -14.554], [-3.148, -0.017, -12.584], [-0.131, 0.002, -12.502], [-6.163, 0.001, -12.503], [-5.249, 2.74, -12.387], [-1.046, 2.743, -12.382], [-3.144, -0.002, -10.598], [-6.281, -0.001, -10.526], [-0.011, -0.0, -10.525], [-4.713, 2.72, -10.47], [-1.578, 2.721, -10.467], [-3.146, 1.816, -9.868], [-4.702, -0.918, -9.849], [-1.588, 4.532, -9.847], [-0.001, 1.817, -9.828], [-6.29, 1.816, -9.829], [-3.144, 1.808, -7.914], [-4.712, -0.904, -7.911], [-1.579, 4.545, -7.91], [-7.857, -0.911, -7.896], [-6.297, 1.814, -7.897], [-4.714, 2.722, -7.317], [-1.576, 2.722, -7.317], [-6.287, -0.002, -7.306], [-0.004, 5.446, -7.306], [-3.146, 0.004, -7.306], [-6.29, -0.0, -5.43], [-3.146, 0.001, -5.43], [-4.719, 2.726, -5.437], [-0.003, -0.0, -5.43], [-1.574, 2.725, -5.437], [-7.865, -0.907, -4.754], [-4.718, -0.908, -4.752], [-6.29, 1.817, -4.754], [-1.574, 4.54, -4.752], [-3.146, 1.818, -4.754], [-7.864, -0.908, -2.798], [-4.718, -0.908, -2.798], [-6.291, 1.816, -2.798], [-1.573, 4.54, -2.798], [-3.145, 1.816, -2.798], [-6.291, 0.0, -2.226], [-3.145, 0.0, -2.226], [-4.718, 2.724, -2.226], [0.0, 0.0, -2.226], [-1.573, 2.724, -2.226], [-6.291, 0.0, -0.334], [-3.145, 0.0, -0.334], [-4.718, 2.724, -0.334], [0.0, 0.0, -0.334], [-1.573, 2.724, -0.334], [-7.864, -0.908, 0.334], [-4.718, -0.908, 0.334], [-6.291, 1.816, 0.334], [-1.573, 4.54, 0.334], [-3.145, 1.816, 0.334], [-7.864, -0.908, 2.3], [-4.718, -0.908, 2.3], [-6.291, 1.816, 2.3], [-1.573, 4.54, 2.3], [-3.145, 1.816, 2.3], [-6.291, 0.0, 2.872], [-3.145, 0.0, 2.872], [-4.718, 2.724, 2.872], [0.0, 0.0, 2.872], [-1.573, 2.724, 2.872], [-6.296, 0.006, 4.782], [-3.139, -0.002, 4.782], [-4.727, 2.722, 4.782], [-0.002, -0.009, 4.789], [-1.57, 2.73, 4.782], [-7.864, -0.916, 5.406], [-4.721, -0.904, 5.397], [-6.294, 1.816, 5.431], [-1.571, 4.54, 5.431], [-3.144, 1.82, 5.397], [-0.001, 1.795, 7.373], [-3.143, 1.823, 7.368], [-4.722, -0.901, 7.368], [-7.864, 2.736, 8.021], [-3.18, 0.029, 7.924], [-4.685, 2.753, 7.924], [-6.303, -0.046, 7.944], [-1.562, 2.679, 7.944], [-6.279, 1.809, 7.473], [-1.585, 4.534, 7.473], [-3.193, 0.09, 9.822], [-4.67, 2.816, 9.822], [-6.304, -0.086, 9.832], [-1.564, 2.638, 9.833], [-6.338, 1.84, 10.283], [-1.526, 4.563, 10.284], [-4.658, -0.821, 10.713], [-3.206, 1.904, 10.715], [-7.864, -0.598, 10.924], [-0.001, 5.128, 12.343], [-2.541, 3.733, 12.596], [-5.343, 1.008, 12.598], [-1.276, 2.124, 14.29], [-6.606, -0.604, 14.286], [-3.912, 2.217, 14.409], [-3.969, -0.505, 14.411], [-6.572, 2.173, 14.593], [-1.307, -0.553, 14.587], [-2.626, 0.86, 16.482], [-5.254, -1.865, 16.482], [-0.008, 3.478, 16.564], [-2.627, 3.55, 16.611], [-5.254, 0.825, 16.611], [-0.008, 0.802, 16.704], [-3.934, -0.543, 18.698], [-6.558, 2.176, 18.723], [-1.317, 2.197, 18.728], [-1.315, -0.547, 18.725], [-3.939, 2.182, 18.701], [-6.556, -0.526, 18.731], [-2.574, 3.553, 20.866], [-5.306, 0.83, 20.866], [-0.009, 0.82, 20.905], [-2.651, 0.829, 20.86], [-5.229, -1.895, 20.863], [-0.008, 3.544, 20.934]]}, "structure_relaxed_in_r2scan": {"lattice_angstrom": [[0.0, 5.448, 0.0], [-7.864, -2.724, 0.0], [3.14, 0.784, 37.616]], "species": ["Ga", "Ga", "Ga", "Ga", "Ga", "Ga", "Ti", "Ti", "Ti", "Ga", "Ga", "N", "N", "N", "N", "N", "Ga", "Ga", "Ga", "Ga", "Ga", "N", "N", "N", "N", "N", "Al", "Al", "Al", "Al", "Al", "N", "N", "N", "N", "N", "Ga", "Ga", "Ga", "Ga", "Ga", "N", "N", "N", "N", "N", "Al", "Al", "Al", "Al", "Al", "N", "N", "N", "N", "N", "Ga", "Ga", "Ga", "Ga", "Ga", "N", "N", "N", "N", "N", "Al", "Al", "Al", "Al", "Al", "N", "N", "N", "N", "N", "Ga", "Ga", "Ga", "Ga", "Ga", "N", "N", "N", "Al", "Al", "Al", "Al", "Al", "N", "N", "N", "N", "N", "N", "Ti", "Ti", "Ti", "Ti", "Ti", "Ga", "Ga", "Ga", "Ga", "Ga", "Ga", "Ga", "Ga", "Ga", "Ti", "Ti", "Ti", "Ga", "Ga", "Ga", "Ga", "Ga", "Ga", "Ga", "Ga", "Ga", "Ti", "Ti", "Ti", "Ga", "Ga", "Ga"], "cartesian_positions_angstrom": [[-7.078, 1.357, -14.701], [-7.079, -1.369, -14.702], [-4.48, -1.364, -14.579], [-1.807, 4.077, -14.577], [-1.816, 1.345, -14.549], [-4.483, 1.35, -14.55], [-3.148, -0.035, -12.656], [-0.134, 0.002, -12.459], [-6.157, 0.005, -12.46], [-5.219, 2.745, -12.403], [-1.072, 2.731, -12.403], [-3.146, 0.002, -10.618], [-6.276, -0.001, -10.491], [-0.015, -0.002, -10.49], [-4.716, 2.719, -10.443], [-1.575, 2.719, -10.443], [-3.145, 1.801, -9.883], [-4.684, -0.914, -9.862], [-1.607, 4.534, -9.862], [0.003, 1.818, -9.831], [-6.294, 1.818, -9.83], [-3.145, 1.805, -7.897], [-4.709, -0.901, -7.893], [-1.582, 4.547, -7.894], [-7.856, -0.911, -7.875], [-6.299, 1.813, -7.874], [-4.713, 2.722, -7.327], [-1.578, 2.722, -7.327], [-6.285, -0.003, -7.309], [-0.006, 5.446, -7.31], [-3.145, 0.005, -7.306], [-6.289, -0.001, -5.418], [-3.145, -0.0, -5.416], [-4.717, 2.725, -5.428], [-0.002, -0.001, -5.418], [-1.574, 2.725, -5.428], [-7.865, -0.907, -4.762], [-4.717, -0.91, -4.759], [-6.289, 1.817, -4.762], [-1.573, 4.538, -4.759], [-3.145, 1.818, -4.762], [-7.864, -0.908, -2.798], [-4.718, -0.908, -2.798], [-6.291, 1.816, -2.798], [-1.573, 4.54, -2.798], [-3.145, 1.816, -2.798], [-6.291, 0.0, -2.226], [-3.145, 0.0, -2.226], [-4.718, 2.724, -2.226], [0.0, 0.0, -2.226], [-1.573, 2.724, -2.226], [-6.291, 0.0, -0.334], [-3.145, 0.0, -0.334], [-4.718, 2.724, -0.334], [0.0, 0.0, -0.334], [-1.573, 2.724, -0.334], [-7.864, -0.908, 0.334], [-4.718, -0.908, 0.334], [-6.291, 1.816, 0.334], [-1.573, 4.54, 0.334], [-3.145, 1.816, 0.334], [-7.864, -0.908, 2.3], [-4.718, -0.908, 2.3], [-6.291, 1.816, 2.3], [-1.573, 4.54, 2.3], [-3.145, 1.816, 2.3], [-6.291, 0.0, 2.872], [-3.145, 0.0, 2.872], [-4.718, 2.724, 2.872], [0.0, 0.0, 2.872], [-1.573, 2.724, 2.872], [-6.295, 0.007, 4.768], [-3.141, 0.005, 4.768], [-4.723, 2.729, 4.768], [-0.0, -0.003, 4.775], [-1.568, 2.731, 4.769], [-7.863, -0.911, 5.428], [-4.721, -0.899, 5.415], [-6.291, 1.818, 5.438], [-1.573, 4.543, 5.438], [-3.143, 1.826, 5.415], [0.001, 1.805, 7.386], [-3.14, 1.838, 7.371], [-4.724, -0.887, 7.37], [-7.86, 2.726, 8.022], [-3.172, 0.037, 7.942], [-4.693, 2.761, 7.946], [-6.305, -0.02, 7.976], [-1.557, 2.702, 7.973], [-6.273, 1.817, 7.427], [-1.588, 4.542, 7.43], [-3.185, 0.116, 9.834], [-4.681, 2.838, 9.839], [-6.311, -0.016, 9.861], [-1.551, 2.71, 9.856], [-6.317, 1.859, 10.389], [-1.537, 4.59, 10.364], [-4.676, -0.801, 10.705], [-3.166, 1.928, 10.714], [-7.859, -0.404, 11.137], [-0.018, 5.372, 12.389], [-2.571, 3.696, 12.628], [-5.298, 0.94, 12.637], [-1.274, 2.08, 14.276], [-6.606, -0.637, 14.302], [-3.911, 2.161, 14.444], [-3.969, -0.566, 14.446], [-6.566, 2.12, 14.566], [-1.318, -0.598, 14.574], [-2.622, 0.807, 16.484], [-5.254, -1.919, 16.478], [-0.007, 3.458, 16.54], [-2.625, 3.511, 16.616], [-5.251, 0.784, 16.616], [-0.007, 0.771, 16.641], [-3.942, -0.583, 18.696], [-6.558, 2.133, 18.706], [-1.316, 2.147, 18.714], [-1.317, -0.588, 18.715], [-3.936, 2.14, 18.699], [-6.561, -0.577, 18.721], [-2.588, 3.504, 20.875], [-5.29, 0.784, 20.878], [-0.007, 0.775, 20.895], [-2.642, 0.78, 20.877], [-5.236, -1.94, 20.875], [-0.007, 3.499, 20.93]]}}], "notes_on_the_results": {"notes": ["the search could add or remove atoms at the chemical potentials given, as if from a reservoir, and the interface energy includes what that gained; had the two crystals been their only source, with pure elements left over or the alloy's proportions shifted, the same cells would give 1.83 J/m², or less if those elements reacted in turn"]}, "run_times": ["structure search with the learned potential PET-MAD (127 atoms): 419 s on 16 vCPUs (Intel Xeon).", "r²SCAN relaxation in our DFT code (127 atoms): 589 s on 16 vCPUs (Intel Xeon).", "r²SCAN single point in our DFT code (127 atoms): 950 s on 16 vCPUs (Intel Xeon)."]}